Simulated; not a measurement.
{"formula": "Sr2MgPt3Sn4", "space_group": "P-4m2", "property": "optical response and colour of a metal", "method": {"name": "r²SCAN", "program": "dft", "known_error": "In our tests on 21 metals, its reflectance near 633 nm missed the measured one by 4 percentage points in the median, but by 19 to 28 in copper, TiN and AuAl₂, and in an earlier test by 38 in VN."}, "notes": ["The spectrum is that of independent particles, without local fields or spin–orbit coupling. The free electrons' damping isn't calculated, but taken as 0.1 eV. The transitions between bands are smeared by 0.1 eV, and their lifetimes, which would smooth peaks and dips, are left out.", "A reflectance is a flat surface's at normal incidence, and the colour is that of its mirror reflection in daylight. They and ε are means over polarisations. The film is free-standing and has that mean ε, and the sunlight is AM1.5G. The sphere is far smaller than the wavelength, and a value for a range is a mean over photon energy. The dip is the lowest clear local minimum from 390 to 750 nm, and its place is only rough.", "The lowest plasmon is taken as the first energy at which ε₁ rises through zero with an ε₂ under 2, or under 5 if that zero is sharp. The strongest peak of energy loss can lie far higher. Over 8 eV ε₁ often grazes zero, so the plasmon can be many eV wide, and another zero could have counted. Its energy hasn't been tested against measurement."], "values": {"unscreened_plasma_energy_of_free_electrons_eV": 4.79, "least_unscreened_plasma_energy_over_polarisations_eV": 4.13, "polarisation_of_plasmon_and_onset": "across c", "lowest_plasmon_eV": 12.43, "interband_onset_eV": null, "reflectance_percent": {"450 nm": 33, "550 nm": 52, "633 nm": 58, "650 nm": 59}, "permittivity_at_633_nm": {"ε1": -6.1, "ε2": 11}, "dip_in_reflectance": {"wavelength_nm": 440, "reflectance_percent": 32}, "interband_ε2": {"0.5 eV": 57, "0.75 eV": 32, "1 eV": 20, "1.25 eV": 17, "1.5 eV": 15, "2 eV": 10, "3 eV": 8.2, "5 eV": 6.4}, "plasmonic_quality_−ε1/ε2_at_633_nm": 0.56, "colour_CIELAB": {"L*": 77, "a*": -1, "b*": 18, "C*": 18}, "sunlight_absorbed_by_an_opaque_piece_percent": 40, "daylight_through_a_10_nm_film_percent": 43, "width_of_hyperbolic_range_eV": 0.0, "absorption_of_a_small_sphere_in_water_um2_per_um3": {"400 to 700 nm": 27, "700 to 1350 nm": 7.2}, "mean_interband_ε2_from_800_to_2500_nm": 25}, "structure": {"cell": {"a": 4.586, "c": 11.31}, "sites": [["Sr", "2g", 0, 0.5, 0.2525], ["Mg", "1a", 0, 0, 0], ["Pt", "1b", 0.5, 0.5, 0], ["Pt", "2g", 0, 0.5, 0.6241], ["Sn", "1c", 0.5, 0.5, 0.5], ["Sn", "1d", 0, 0, 0.5], ["Sn", "2g", 0, 0.5, 0.8597]], "relaxed_in": "r²SCAN", "starting_structure": "a calculated one from the Alexandria database"}, "ground_state": {"method": "r²SCAN", "program": "dft", "energy_above_hull_meV_per_atom": 56, "magnetic_order": "none"}, "notes_on_the_results": {"notes": ["The free electrons' plasma energy is 4.79 eV (5.1 across c and 4.1 along c). The plasmon is given for light polarised across c, where the crystal conducts best. That polarisation's ε₁ first rises through zero at 2.69 eV, but with an ε₂ of 8.1 that is too damped to count as a plasmon. The lowest zero that is sharp, or has little loss, is the plasmon at 12.43 eV. By axis, the lowest plasmons are: none under 8 eV (a zero at 2.69 eV is too damped) across c and 2.71 eV along c.", "Up to 8 eV, the mean ε₂ of the transitions between bands has a local peak of 9.1 at 3.2 eV. For light polarised across c, the ε₂ of the transitions between bands is already over 1 at 0.3 eV, the lowest energy that is looked at, so no onset is given. A clear window, in which it stays under 1 just above the plasmon, is looked for only where the plasmon lies under 5 eV.", "At 633 nm, by axis, ε is −4.6 + 11i across c and −9.2 + 11i along c. Depending on the polarisation, it reflects 54% across c and 65% along c, a contrast of 11 points.", "Between 0.5 and 5 eV, a small sphere of it in water absorbs with its most prominent peak at 2.57 eV, where its cross-section for each volume is 38 μm² per μm³ and ε is −2.2 + 4.6i for the polarisation that absorbs most. By 5 eV that cross-section has risen further, to 68. The sphere's plasmon needs ε₁ near −3.5 and a small ε₂.", "From 4.55 eV to 5.41 eV, ε₁ is negative for one polarisation and positive for another, and that is the widest of several such stretches. But to count as hyperbolic it has to be larger in size than ε₂ in both, and no such range is 0.05 eV wide. Within that stretch it comes nearest at 5.16 eV, where ε is 0.41 + 6.2i across c and −2.1 + 5.9i along c."]}, "run_times": {"this_property": ["r²SCAN single point with independent-particle optics (10 atoms, 256 k-points, 128-point k-mesh for the optics, 165 bands, k·p interpolation between the k-points): 2.9 min on 4 vCPUs (AMD EPYC)."]}}